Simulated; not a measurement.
{"formula": "CoGaGe", "space_group": "Pnma", "property": "relaxed structure and formation energy", "method": {"name": "r²SCAN", "program": "dft", "known_error": "On alloys and other crystals with few anions or none in our tests, it missed measured formation enthalpies by 0.05 eV per atom and volumes by 1.5% on average. Its competing phases and elements may have used one too. Put on one zero, their energies agreed within 0.13 meV per atom in nine of ten, but about one magnetic run in fifty ended in another state."}, "notes": ["A learned potential took the relaxation's first steps, and DFT finished it. No distortion of lower symmetry was looked for, except any that an order of spins or orbitals brings, so the crystal may be unstable against one.", "The hull is built from a list of measured and predicted phases of these elements, in the same method. Most of those were relaxed by a learned potential and then loosely by DFT, which in a few left the potential's cell as it was.", "In our tests the cohesive energies of 22 transition metals missed by 0.4 eV per atom on average, and a compound carries its elements' errors in proportion.", "The states at the Fermi level are averaged over about 0.1 eV.", "The formation energy is relative to ferromagnetic fcc Co (lower in r²SCAN than its usual form), α-Ga and diamond Ge.", "r²SCAN puts the magnetic metals Cr, Fe and Co too low in energy beside many of their compounds, so one that has been made can seem unstable, most of all where that element is among its competing phases. In our tests, the formation energies of CoSb, Co₂P, Zr₂Co, HfCo₂, FeGe, FeSi and Cr₃Si lay about 0.1 to 0.2 eV per atom above measured ones, but those of Pt's alloys with Cr or Fe (CrPt₃, FePt, FePt₃ and Fe₃Pt) lay about as far below."], "structure": {"cell": {"a": 7.774, "b": 3.981, "c": 5.571}, "sites": [["Co", "4c", 0.1142, 0.25, 0.0045], ["Ga", "4c", 0.3778, 0.25, 0.7778], ["Ge", "4c", 0.3615, 0.25, 0.2543]], "relaxed_in": "r²SCAN", "before_relaxation": {"source": "a calculated one from the Alexandria database", "space_group": "Pnma", "cell": {"a": 7.857, "b": 4.078, "c": 5.622}, "sites": [["Co", "4c", 0.114, 0.25, 0.0067], ["Ga", "4c", 0.3786, 0.25, 0.7788], ["Ge", "4c", 0.359, 0.25, 0.2595]]}}, "values": {"formation_energy_eV_per_atom": -0.073, "energy_above_hull_meV_per_atom": 64, "cohesive_energy_eV_per_atom": 3.89, "band_gap_eV": 0.0, "states_at_fermi_level_per_eV_per_atom": 0.61, "unenhanced_sommerfeld_coefficient_mJ_per_K2_per_mol_of_atoms": 1.45, "density_g_per_cm3": 7.75, "volume_Å3_per_atom": 14.37, "magnetic_order": "none", "dimensions_of_bonding": 3, "is_polar": false, "nearest_neighbours_Å": {"Co–Ge": 2.37, "Co–Ga": 2.41}, "neighbours": {"Co": "4 Ge (1 at 2.37, 1 at 2.38 and 2 at 2.44 Å), 4 Ga (1 at 2.41, 1 at 2.42 and 2 at 2.51 Å) and 2 Co at 2.67 Å", "Ga": "4 Co (1 at 2.41, 1 at 2.42 and 2 at 2.51 Å) and 6 Ge at 2.66 to 2.92 Å", "Ge": "4 Co (1 at 2.37, 1 at 2.38 and 2 at 2.44 Å) and 6 Ga at 2.66 to 2.92 Å"}, "shortest_distances_of_other_pairs_Å": {"Ga–Ga": 3.7, "Ge–Ge": 3.84}, "lowest_mixture_of_other_formulas": [{"formula": "CoGa2", "space_group": "P4/mmm", "share_of_atoms": 0.5, "formation_energy_eV_per_atom": -0.204, "structure_is_by_analogy": true}, {"formula": "CoGe", "space_group": "Pnma", "share_of_atoms": 0.333, "formation_energy_eV_per_atom": -0.104, "structure_is_by_analogy": true}, {"formula": "Ge", "share_of_atoms": 0.167}], "energy_above_that_mixture_meV_per_atom": 64}, "notes_on_the_results": {"notes": ["Another structure of this formula, one built by analogy with a form of NaCoGe, in space group P4/nmm, lies 63 meV per atom below the crystal. That structure has a formation energy of −0.136 eV per atom and 14.2 Å³ per atom, and is listed with 6 atoms in its primitive cell. On its own mesh of k-points, that structure's gap is zero in r²SCAN.", "The relaxed crystal is itself among the listed phases, one from Alexandria.", "No lower state came from starting with parallel or opposed spins. The first, coarse run had moments, which died in the relaxation."]}, "run_times": {"relaxation_and_ground_state": ["The learned potential PET-OMat, first guess at the structure, which DFT may not use (12 atoms): 8 s on 4 vCPUs (AMD EPYC).", "r²SCAN single point, 9 runs (12 atoms): from 9 s (48 k-points, spin-polarised) to 61 s (200 k-points, spin-polarised, light settings) on 4 vCPUs, summing to 3.8 min.", "r²SCAN single point, 4 runs: from 11 s (12 atoms, 200 k-points, spin-polarised, light settings) to 17 s (24 atoms, 112 k-points, spin-polarised, light settings) on 16 vCPUs (AMD EPYC), summing to 57 s.", "r²SCAN relaxation, 3 runs (12 atoms): from 19 s (540 k-points, 6 steps) to 25 s (210 k-points, spin-polarised, 7 steps) on 16 vCPUs (AMD EPYC), summing to 64 s.", "r²SCAN single point with band energies (12 atoms, 280 k-points, bands at 212 k-points): 26 s on 4 vCPUs (AMD EPYC 9R45).", "Together these used 50 vCPU-minutes."]}}